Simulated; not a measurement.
{"formula": "HgZn(SeCN)4", "space_group": "I-4", "property": "phonon spectrum", "method": {"name": "harmonic phonons by finite displacements in r²SCAN", "program": "The DFT code for the forces and phonopy 4.13 for the dynamical matrices, with our own scripts for the force constants, their interpolation and the sums", "known_error": "In our tests of r²SCAN on insulators without moments, the highest optical frequency at Γ, without any longitudinal shift, was typically 1.3% from the measured one (91 crystals) and the entropy at 298 K 1.2% (62), with nine in ten within about 6 and 4%, but one soft polar mode was 30% too low. Those tests had phonopy's usual interpolation, and not this one, which hasn't been tested against measurement. It's least sure for the softest sound waves, which it can make too stiff or too soft, and so for the displacements, above all in layers, chains or molecules."}, "notes": ["The force constants are from frozen waves at 4 distinct wavevectors, on a superlattice that is at least 9 Å across.", "The LO–TO splitting is from Born charges and ε∞ found by perturbation theory with r²SCAN.", "On a superlattice under 10 Å across the displacements may be off by 5% or more, since it has few of the long waves on which they rest.", "The sums over the modes are given whether or not the crystal survives to each temperature, and leave out anharmonicity and thermal expansion.", "An instability between the calculated wavevectors could be missed, as could a weak one to a uniform strain.", "The Debye temperature is that of a Debye spectrum with the same mean frequency, and can lie far from the usual one, which rests on the sound waves.", "Wavevectors q are in the reciprocal axes of the conventional cell. After ≡ comes the shortest equivalent one.", "The values leave out spin–orbit coupling.", "The remaining notes are on the crystal's structure and ground state.", "The gap in r²SCAN is typically 20 to 30% too narrow, by our tests."], "structure": {"cell": {"a": 11.3, "c": 4.882}, "sites": [["Hg", "2a", 0, 0, 0], ["Zn", "2c", 0, 0.5, 0.25], ["C", "8g", 0.0693, 0.2839, 0.8912], ["N", "8g", 0.0414, 0.3653, 0.0213], ["Se", "8g", 0.1152, 0.1601, 0.6865]], "relaxed_in": "r²SCAN", "starting_structure": "a measured one from the Crystallography Open Database"}, "values": {"has_imaginary_modes": false, "highest_frequency_cm-1": 2220, "optical_frequencies_at_gamma_cm-1": [37, 47, 52, 52, 54, 54, 59, 88, 112, 112, 127, 133, 136, 136, 152, 160, 166, 166, 177, 182, 221, 225, 225, 409, 409, 411, 411, 422, 422, 422, 422, 658, 658, 659, 663, 2184, 2189, 2189, 2212], "frequencies_at_zone_boundary_cm-1": {"q = (1/2, 1/2, 0)": [18, 21, 35, 37, 38, 45, 54, 55, 58, 58, 86, 110, 111, 129, 134, 134, 142, 151, 160, 168, 171, 178, 183, 220, 226, 239, 407, 408, 411, 412, 421, 422, 423, 424, 657, 658, 660, 665, 2183, 2190, 2204, 2216], "q = (0, 0, 1) ≡ (1, 0, 0)": [21, 21, 24, 31, 49, 51, 51, 52, 59, 59, 81, 113, 113, 127, 131, 136, 136, 150, 162, 172, 172, 178, 182, 223, 227, 227, 406, 408, 408, 412, 422, 422, 425, 425, 656, 658, 658, 667, 2186, 2186, 2202, 2220], "q = (1/2, 0, 1/2)": [29, 29, 34, 35, 39, 44, 48, 55, 56, 57, 94, 95, 98, 130, 132, 135, 136, 153, 156, 164, 175, 175, 188, 223, 224, 226, 407, 408, 410, 411, 420, 421, 422, 423, 657, 659, 661, 665, 2191, 2193, 2196, 2205]}, "dispersion_cm-1": {"(ζ, 0, 0)": {"ζ = 0": [0, 0, 0, 37, 47, 52, 54, 54, 56, 59, 88, 112, 112, 127, 133, 136, 145, 152, 160, 166, 168, 177, 183, 221, 225, 239, 409, 409, 411, 412, 422, 422, 422, 422, 658, 659, 659, 663, 2184, 2189, 2209, 2212], "ζ = 1/2*": [13, 16, 28, 37, 41, 50, 52, 54, 57, 59, 85, 110, 112, 128, 133, 136, 140, 151, 160, 169, 170, 178, 182, 221, 227, 235, 407, 409, 410, 412, 422, 422, 424, 424, 656, 658, 660, 665, 2185, 2188, 2204, 2217], "ζ = 1": [21, 21, 24, 31, 49, 51, 51, 52, 59, 59, 81, 113, 113, 127, 131, 136, 136, 150, 162, 172, 172, 178, 182, 223, 227, 227, 406, 408, 408, 412, 422, 422, 425, 425, 656, 658, 658, 667, 2186, 2186, 2202, 2220]}, "(ζ, ζ, 0)": {"ζ = 0": [0, 0, 0, 37, 47, 52, 54, 54, 56, 59, 88, 112, 112, 127, 133, 136, 145, 152, 160, 166, 168, 177, 183, 221, 225, 239, 409, 409, 411, 412, 422, 422, 422, 422, 658, 659, 659, 663, 2184, 2189, 2209, 2212], "ζ = 1/4*": [12, 15, 22, 37, 43, 50, 54, 55, 57, 58, 87, 111, 112, 128, 133, 135, 143, 152, 160, 167, 169, 178, 182, 220, 226, 239, 408, 409, 411, 412, 421, 422, 423, 423, 658, 658, 660, 664, 2184, 2190, 2206, 2215], "ζ = 1/2": [18, 21, 35, 37, 38, 45, 54, 55, 58, 58, 86, 110, 111, 129, 134, 134, 142, 151, 160, 168, 171, 178, 183, 220, 226, 239, 407, 408, 411, 412, 421, 422, 423, 424, 657, 658, 660, 665, 2183, 2190, 2204, 2216]}, "(0, 0, ζ)": {"ζ = 0": [0, 0, 0, 39, 47, 52, 52, 54, 54, 60, 88, 112, 112, 131, 133, 136, 136, 155, 160, 166, 166, 180, 183, 225, 225, 228, 409, 409, 411, 411, 422, 422, 422, 422, 658, 658, 662, 663, 2189, 2189, 2191, 2212], "ζ = 1/2*": [28, 28, 30, 40, 40, 41, 48, 55, 57, 57, 95, 95, 98, 130, 131, 136, 136, 153, 157, 164, 175, 175, 188, 223, 223, 227, 408, 408, 408, 412, 421, 421, 421, 423, 659, 659, 659, 666, 2191, 2191, 2197, 2206], "ζ = 1": [21, 21, 24, 31, 49, 51, 51, 52, 59, 59, 81, 113, 113, 127, 131, 136, 136, 150, 162, 172, 172, 178, 182, 223, 227, 227, 406, 408, 408, 412, 422, 422, 425, 425, 656, 658, 658, 667, 2186, 2186, 2202, 2220]}}, "density_of_states": {"bin_width_cm-1": 200, "percent_of_modes": [55, 7, 19, 10, 0, 0, 0, 0, 0, 0, 6, 3]}, "mean_frequency_cm-1": 421, "mean_frequency_by_element_cm-1": {"Hg": 60, "Zn": 181, "C": 720, "N": 564, "Se": 130}, "debye_temperature_of_the_mean_frequency_K": 808, "widest_gap_cm-1": 1516, "branch_groups": [{"branches": 10, "range_cm-1": [0, 61], "kinetic_energy_percent": {"Se": 58, "Hg": 22}}, {"branches": 3, "range_cm-1": [81, 113], "kinetic_energy_percent": {"N": 68, "C": 18}}, {"branches": 10, "range_cm-1": [127, 189], "kinetic_energy_percent": {"Se": 43, "N": 37, "C": 13}}, {"branches": 3, "range_cm-1": [220, 239], "kinetic_energy_percent": {"Zn": 63, "Se": 33}}, {"branches": 4, "range_cm-1": [406, 412], "kinetic_energy_percent": {"C": 73, "N": 25}}, {"branches": 4, "range_cm-1": [420, 425], "kinetic_energy_percent": {"C": 74, "N": 23}}, {"branches": 4, "range_cm-1": [655, 667], "kinetic_energy_percent": {"N": 48, "C": 37, "Se": 13}}, {"branches": 4, "range_cm-1": [2183, 2220], "kinetic_energy_percent": {"C": 56, "N": 44}}], "zero_point_energy_meV_per_atom": 78.4, "vibrational_free_energy_meV_per_atom": {"50 K": 77, "100 K": 72, "200 K": 52, "298 K": 24, "600 K": -98, "1000 K": -313}, "vibrational_entropy_J_per_K_mol_atoms": {"50 K": 6.4, "100 K": 13.4, "200 K": 23.7, "298 K": 31.1, "600 K": 45.6, "1000 K": 57.2}, "isochoric_heat_capacity_J_per_K_mol_atoms": {"50 K": 7.7, "100 K": 12.5, "200 K": 17.2, "298 K": 19.5, "600 K": 22.0, "1000 K": 23.3}, "isochoric_specific_heat_at_298_K_J_per_g_K": 0.397, "mean_on_site_force_constant_N_per_m": {"Hg": 68, "Zn": 178, "C": 738, "N": 672, "Se": 167}, "rms_displacement_along_one_axis_at_298_K_Å": {"Hg": 0.189, "Zn": 0.182, "C": 0.183, "N": 0.209, "Se": 0.192}, "rms_displacement_along_one_axis_at_0_K_Å": {"Hg": 0.047, "Zn": 0.054, "C": 0.073, "N": 0.084, "Se": 0.057}, "rms_displacement_by_axis_at_298_K_Å": {"Hg": {"c": 0.216, "perpendicular to c": 0.174}, "Zn": {"c": 0.196, "perpendicular to c": 0.174}, "C": {"c": 0.194, "perpendicular to c": 0.177}, "N": {"c": 0.22, "perpendicular to c": 0.203}, "Se": {"c": 0.198, "perpendicular to c": 0.19}}}, "ground_state": {"method": "r²SCAN", "program": "dft", "energy_above_hull_meV_per_atom": 345, "magnetic_order": "none"}, "notes_on_the_results": {"notes": ["For the interpolation, each force constant, apart from the dipoles' part, which is summed by Ewald's method, is shared among its pair's periodic images, with weights that fall as the seventh power of their distance, and the shares are then adjusted to meet Born and Huang's conditions of rotational invariance and zero stress. That leaves the modes at the superlattice's own wavevectors as they were calculated.", "The optical frequencies at Γ are without the shift of the longitudinal modes, which takes none above the highest.", "The zone's boundary is listed only where a wave doubles the cell. The softest mode there has 51% of its kinetic energy on Hg and 38% on Se, and moves the atoms mostly along c. Hg moves furthest.", "The dispersion's lines are in the reciprocal axes of the conventional cell, and run from Γ up to the wave that doubles the primitive cell. A point with * is interpolated, which is least sure for the lowest branches, and can make a real mode imaginary, or an imaginary one real. At ζ = 0 the longitudinal modes have their shift for that direction. On a superlattice under 10 Å across, a low mode with * can be off by half or more, as one was in our test of HfVGe."]}, "run_times": {"this_property": ["r²SCAN single point, 23 runs (14 atoms, 64 k-points): 18 to 38 s each on 4 vCPUs, summing to 11 min.", "r²SCAN single point, 74 runs (28 atoms, 32 k-points): 14 to 41 s each on 16 vCPUs, summing to 23 min.", "r²SCAN DFPT permittivity and Born charges with their ground state (14 atoms, 48 k-points, further k-points of its own for the field's response): 14 s on 16 vCPUs (Intel Xeon).", "phonopy, phonon spectrum and thermal properties from given force constants (14 atoms): 4 s on 4 vCPUs (AMD EPYC).", "phonopy, phonon spectrum and thermal properties from given force constants (14 atoms): 33 s on 1 vCPU (Intel Xeon).", "phonopy, phonon density of states from given force constants (14 atoms): 14 s on 1 vCPU (Intel Xeon).", "phonopy, phonon dispersion from given force constants (14 atoms): 1 s on 1 vCPU (Intel Xeon).", "Together these used 7.0 vCPU-hours."]}}